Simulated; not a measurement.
{"fragment": "cyclo[C(CH2CH3)(SiI3)CHCHCHCH]", "formula": "SiC7H9I3", "face": "CoSi₂(110)", "about": "Part of a network of reactions for the thermal atomic layer deposition of CoSi2 on itself. The slab was cut from the crystal at rev-vdW-DF2's lattice (a = 5.349 Å), and is 7.6 Å thick, with its lowest 60% of atoms held and Co and Si outermost. In rev-vdW-DF2 its surface energy is 16% above that of the lowest face that was tried, (111), at chemical potentials midway between those of the film's equilibria with its two neighbouring solids. In rev-vdW-DF2's tests of this slab with Cl, CO and an adatom, a finer k-mesh than the energies' moved an energy of adsorption by up to 0.03 eV (1.8%), a wider cell (where the site was the same) by 0.02 eV (1.3%), and more held layers by 0.03 eV (1.8%), where the percentages are of those energies' mean size.", "method": "Plane-wave PAW DFT. rev-vdW-DF2 made the structures and vibrations, from starts that learned potentials proposed, and r²SCAN+rVV10, optB88-vdW and RPBE are single points on those structures. optB88-vdW is close kin to rev-vdW-DF2, so their agreement shows little, and RPBE has no dispersion, so it binds large fragments too weakly. A star marks what is adsorbed. Each fragment is alone in its cell on a clean face, where a film that grows is crowded and rough. Energies are electronic, with no zero-point energy unless they say so. The slab is Co40Si80, with its lowest 72 atoms held, in a cell of 1.62 nm² by 30 Å, with a dipole correction. Its k-mesh is 2×2 shifted for structures and 2×2 shifted for energies, which are extrapolated from a Gaussian smearing of 0.2 eV. Each energy had a search for lower electronic states. rev-vdW-DF2's also tested for a magnet, and the other methods have spin only where it found one. Free molecules and solids were relaxed in rev-vdW-DF2 too, in cells and meshes of their own, and each method has one cutoff for them and the slab. Atoms count as bonded within 1.22 times the sum of their covalent radii plus 0.1 Å, and hollows of different stacking aren't told apart. Wavenumbers are with the slab held still, so by the reduced mass the stretch of a bond to one of its atoms is too low, by up to about half where that atom is much the lighter.", "search": "The learned potential PET-MAD relaxed 112 starts, which were made by bringing the free molecule down onto the face, so a form that lies behind a barrier isn't among them. It then tried 96 changes to the lowest. Another learned potential relaxed 144 more starts. DFT relaxed 4 of the proposed structures.", "known_errors": ["Against 9 binding energies of H, O and small molecules on Ru, Rh and Ir, derived from measurements, the mean absolute error was 0.33 eV (29% of the mean size) in rev-vdW-DF2, 0.49 (43%) in r²SCAN+rVV10, 0.33 (29%) in optB88-vdW and 0.29 (25%) in RPBE. In rev-vdW-DF2, all of them were too strong. RPBE's error is mostly that of NH₃ and two alkanes, which it binds too weakly or not at all. In rev-vdW-DF2, 7 differences between them of over 0.2 eV (0.61 on average) were 25% off, and 100% had the right sign. So rev-vdW-DF2 missed our pass mark (0.2 eV and 25%, with differences under 50% off and 85% right in sign). Trends between faces are barely tested. No measured case had a halogen, a precursor or a large ligand, or was on Mo or a compound.", "A random 75 early fragments were searched again, about three times as hard and from another seed. In rev-vdW-DF2 that found a state over 0.1 eV lower (3% of a mean formation energy) in 6 of them, by at most 0.8 eV. The larger ones among them had had about 50 to 65 starts on PET-MAD, where later ones have 112."], "adsorption_energy_eV": {"reaction": "cyclo[C(CH2CH3)(SiI3)CHCHCHCH](g) → cyclo[C(CH2CH3)(SiI3)CHCHCHCH]*", "rev-vdW-DF2": -1.22, "r²SCAN+rVV10": -1.3, "optB88-vdW": -1.34, "RPBE": 0.11, "range": "1.45 eV, 146% of their mean size (0.12 eV without RPBE)", "signs": "differ, but only by RPBE's"}, "formation_energy_eV": {"reaction": "7 CH4(g) + SiH4(g) + 3 HI(g) → cyclo[C(CH2CH3)(SiI3)CHCHCHCH]* + 13 H2(g)", "rev-vdW-DF2": 3.78, "r²SCAN+rVV10": 4.56, "optB88-vdW": 3.56, "RPBE": 6.67, "range": "3.11 eV, 67% of their mean size (1.00 eV without RPBE)", "signs": "agree"}, "desorption": {"about": "Whole, by detailed balance with an ideal gas, assuming that every collision sticks with no barrier, on 15 sites a nm². It may react sooner. The adsorbate's atoms vibrate harmonically on a rigid slab, with imaginary modes and those under 50 cm⁻¹ raised to that, which understates the entropy of what is loosely bound.", "°C": [200, 300, 400], "rev-vdW-DF2_zero_point_change_on_adsorbing_eV": 0.01, "free_energy_of_adsorption_at_10_Pa_eV": {"rev-vdW-DF2": [0.25, 0.54, 0.83], "r²SCAN+rVV10": [0.16, 0.46, 0.75], "optB88-vdW": [0.13, 0.43, 0.72]}, "log10_rate_constant_per_s": {"rev-vdW-DF2": [6.2, 8.3, 9.7], "r²SCAN+rVV10": [5.3, 7.5, 9.1], "optB88-vdW": [5.0, 7.3, 8.8], "range": [1.2, 1.0, 0.9]}, "unbound_at_this_structure_or_too_weakly_bound_for_a_rate_in": ["RPBE"]}, "in_rev-vdW-DF2": {"bonded": "I to 1 Co (×2)", "bonds_to_the_slab_Å": {"I10–Co(s)": [2.69], "I12–Co(s)": [2.69]}, "own_bonds_Å": {"C1–C5": 1.53, "C5–C8": 1.53, "C8–Si9": 1.94, "Si9–I10": 2.52, "Si9–I11": 2.48, "Si9–I12": 2.54, "C8–C13": 1.49, "C13–C15": 1.36, "C15–C17": 1.45, "C8–C19": 1.49, "C17–C19": 1.36}, "bader_charge_e": 0.13, "bader_charges_e": {"C1": 0.04, "C5": 0.06, "C8": -0.59, "Si9": 1.65, "I10": -0.28, "I11": -0.44, "I12": -0.3, "C13": -0.09, "C15": -0.03, "C17": -0.02, "C19": -0.08}, "work_function_eV": {"clean": 5.1, "with_it": 4.31}, "d_band_centre_of_the_bonded_atoms_when_clean_eV": -1.15, "largest_move_of_a_slab_atom_Å": 0.13, "wavenumbers_cm-1": "18 20 24 33 47 48 58 70 75 90 93 98 106 109 145 172 182 209 313 331 357 378 433 565 586 721 724 773 795 807 847 914 926 945 999 1012 1049 1057 1074 1170 1174 1263 1297 1307 1362 1374 1430 1442 1442 1454 1536 2937 2952 2973 3020 3022 3089 3108 3115 3134", "poses_and_their_eV_above_it_on_the_structures_mesh": [["I to 1 Co (×2)", 0.0], ["I to 1 Co (×2)", 0.05], ["I to 1 Co (×2)", 0.11]], "structure_Å": "C1 0.00 0.00 6.04; H2 -0.56 0.41 5.19; H3 -0.71 -0.53 6.69; H4 0.42 0.84 6.61; C5 1.12 -0.93 5.57; H6 1.69 -1.30 6.44; H7 1.83 -0.37 4.94; C8 0.56 -2.12 4.78; Si9 2.00 -3.25 4.14; I10 1.30 -5.25 2.78; I11 3.34 -4.12 6.03; I12 3.68 -1.92 2.77; C13 -0.17 -1.85 3.51; H14 0.16 -1.12 2.77; C15 -1.28 -2.64 3.47; H16 -1.99 -2.69 2.64; C17 -1.35 -3.43 4.68; H18 -2.13 -4.17 4.90; C19 -0.29 -3.13 5.48; H20 -0.05 -3.55 6.45; Co(s) 1.12 -4.87 0.12; Co(s) 3.25 -1.86 0.12"}, "run_times": ["a search for a fragment's poses with the learned potential PET-MAD (140 atoms): 2,363 s on 16 vCPUs (Intel Xeon).", "relaxations with a learned potential, and not DFT (140 atoms): 29 s on one shared H100.", "rev-vdW-DF2 relaxation of a slab, 5 runs (120 to 140 atoms): 55 to 953 s each on 16 vCPUs (AMD EPYC, Intel Xeon).", "rev-vdW-DF2 single point on a slab, with a search for lower electronic states, 3 runs (120 to 140 atoms): 47 to 652 s each on 16 vCPUs (AMD EPYC, Intel Xeon).", "r²SCAN+rVV10 single point on a slab, with a search for lower electronic states, 2 runs (120 to 140 atoms): 257 to 425 s each on 16 vCPUs (AMD EPYC, Intel Xeon).", "optB88-vdW single point on a slab, with a search for lower electronic states, 2 runs (120 to 140 atoms): 67 to 238 s each on 16 vCPUs (AMD EPYC, Intel Xeon).", "RPBE single point on a slab, with a search for lower electronic states, 2 runs (120 to 140 atoms): 39 to 63 s each on 16 vCPUs (AMD EPYC, Intel Xeon).", "rev-vdW-DF2 force constants of an adsorbate by finite differences in the DFT code, 4 runs (140 atoms): 1,053 to 4,127 s each on 16 vCPUs (AMD EPYC, Intel Xeon)."]}